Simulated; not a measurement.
{"material": "amorphous Hf₅₃Zr₃₄Ti₁₃ oxide", "nominal_atomic_percent": {"Hf": 17.67, "O": 66.67, "Ti": 4.33, "Zr": 11.33}, "how_its_cells_were_made": "The learned potential PET-MAD-S 1.6 cooled 6 melts of about 100 atoms (starting temperature 4200 to 4500 K) at 92 to 290 K/ps, with its pressure corrected to DFT's, to 45% of their starting temperature, and then to 300 K in a few ps. VASP, in r²SCAN+rVV10 without spin, then relaxed each glass's atoms and volume at 0 K. Springs kept the hot anions from pairing. So fast a quench leaves more disorder than a real glass has, and the composition may really crystallise or unmix.", "cells": 6, "density": {"method": "The volume that VASP's r²SCAN+rVV10 gave after the learned potential's quench.", "known_error": "It was 4% from the measured density (root mean square) in 45 oxide glasses and dense films.", "g_per_cm3": 7.39}, "thermal_conductivity": {"method": "Calculated by the harmonic theory of Allen and Feldman, in r²SCAN+rVV10 without spin, by our plane-wave PAW DFT code. That relaxed each cell's atoms again at its volume, to 0.003 eV/Å, and found its force constants by perturbation theory, at 500 eV and Γ. They were interpolated to 4×4×4 wavevectors, with the long-ranged forces of the Born charges. A mode's diffusivity sums its couplings to the others by the heat flux, and we gave that sum's delta function a Gaussian's standard deviation of 1.1 to 1.2 meV, which is four spacings of the lower half of the modes. The modes have Bose–Einstein statistics, and the structure is frozen at every temperature. Anharmonicity, the long free paths of sound waves, any electrons' heat and a film's interfaces are left out.", "known_error": "It usually reads low, and it failed its check on films. For about 55 bulk oxide glasses at room temperature, it gave a median 0.8 of the measured value, and 0.65 to 1.1 for eight in ten. About a quarter of those were measured as diffusivities, which we multiplied by our own heat capacities. For 19 oxide and nitride films the median was 0.8 too, but that range was 0.5 to 1.6, and it predicted the changes between one laboratory's films no better than assuming none. In–Zn and In–Ga–Zn oxides read 0.45 to 0.75, and no oxide of Hf or Zr could be checked. Other temperatures are nearly unchecked, and the cold values can be much lower still, as Si₃N₄'s was at 100 K.", "numerical_tests": "In tests on three to fourteen oxide cells each, other k-points, a higher cutoff or HSE06 moved the value at 300 K by under 2%. Twice the atoms moved Al₂O₃'s by 2%, and SiO₂'s by −1 ± 8%. VASP's force constants, with our own sum, agreed within 3% in two cells.", "cautions": ["Some of these results are doubtful; see the notes after them."], "at_300_k_w_per_m_k": 0.898, "its_standard_error_over_the_cells": 0.02, "by_cell_at_300_k_w_per_m_k": {"1": 0.835, "2": 0.918, "3": 0.886, "4": 0.977, "5": 0.899, "6": 0.871}, "thermal_diffusivity_at_300_k_mm2_per_s": 0.353, "by_temperature_w_per_m_k": {"100 K": 0.421, "150 K": 0.598, "200 K": 0.731, "250 K": 0.828, "300 K": 0.898, "400 K": 0.985, "500 K": 1.03, "600 K": 1.06}, "notes_on_the_results": {"cautions": ["In cells 2 and 4, the Bragg reflections are near or over our limit for a glass, so there may be some crystalline order.", "In cell 3, some interpolated modes away from Γ are imaginary, and are left out."]}}, "minimum_thermal_conductivity": {"method": "Cahill and Pohl's formula, for comparison, with the speeds of sound from Voigt's averages of VASP's r²SCAN+rVV10 elastic constants. For those a learned potential proposed how the ions follow a strain.", "known_error": "For about 75 oxides and nitrides, the value at 300 K was a median 1.0 times the measured one, and 0.7 to 1.6 for eight in ten. Such cells' Young's moduli average about a fifth under the measured ones, so the speeds are probably a tenth low.", "longitudinal_and_transverse_speeds_km_per_s": [5.06, 2.6], "at_300_k_w_per_m_k": 0.96, "at_high_temperature_w_per_m_k": 1.1}, "thermodynamics": {"method": "Our harmonic sums over the same r²SCAN+rVV10 modes of our DFT code, at constant volume.", "known_error": "They weren't checked against measurements. They leave out anharmonicity, expansion, the glass transition and the configurational entropy.", "heat_capacity_j_per_g_k": {"100 K": 0.138, "150 K": 0.211, "200 K": 0.269, "250 K": 0.313, "300 K": 0.344, "400 K": 0.384, "500 K": 0.407, "600 K": 0.421}, "vibrational_entropy_at_300_k_j_per_k_and_mole_of_atoms": 19.4, "zero_point_energy_mev_per_atom": 68.8}, "vibrations": {"method": "Our sums over the same harmonic r²SCAN+rVV10 modes and Allen–Feldman diffusivities of our DFT code, with the cells pooled. A participation ratio is 1 where all atoms share a mode's energy equally.", "known_error": "They weren't checked against measurements. In four cells of various glasses, VASP's wavenumbers agreed within about 5 cm⁻¹ (root mean square). So small a cell describes the lowest band poorly, and overstates a localised mode's participation ratio.", "columns": ["per cent of the modes", "their mean diffusivity in mm²/s", "per cent of the conductivity at 300 K", "their mean participation ratio at Γ", "per cent of the infrared intensity at Γ, by the Born charges of every cell"], "by_wavenumber_per_cm": {"0 to 50": [1.5, 0.957, 5.5, 0.2, 0.1], "50 to 100": [6.9, 0.497, 12.7, 0.22, 0.7], "100 to 150": [9.2, 0.392, 13.2, 0.26, 1.7], "150 to 200": [8.6, 0.368, 11.2, 0.35, 3.2], "200 to 250": [8.5, 0.321, 9.3, 0.39, 6.3], "250 to 300": [8.1, 0.311, 8.2, 0.39, 10.4], "300 to 350": [7.4, 0.311, 7.1, 0.39, 13.5], "350 to 400": [7.3, 0.319, 6.7, 0.38, 14.9], "400 to 450": [7.1, 0.341, 6.5, 0.37, 12.8], "450 to 500": [7.2, 0.31, 5.6, 0.35, 9.4], "500 to 550": [6.6, 0.281, 4.2, 0.32, 8.2], "550 to 600": [5.6, 0.275, 3.2, 0.31, 7.0], "600 to 650": [4.1, 0.263, 2.0, 0.28, 3.8], "650 to 700": [3.2, 0.31, 1.7, 0.3, 2.7], "700 to 750": [3.5, 0.296, 1.5, 0.26, 1.8], "750 to 800": [3.0, 0.216, 0.9, 0.18, 1.6], "800 to 850": [1.8, 0.145, 0.3, 0.11, 1.4], "850 to 900": [0.4, 0.135, 0.1, 0.06, 0.3]}}, "dielectric_response": {"method": "Perturbation theory in r²SCAN+rVV10 by our DFT code, on a shifted 2×2×2 mesh, with the ions' part from the harmonic modes at Γ. One soft mode can dominate that part in a cell, so these are medians over every cell.", "known_error": "These weren't themselves checked against measurements. In 356 oxide cells both constants were a median 2% above those of a method in VASP, whose static constant erred by about 25% against measured oxides. That one was 1.6 to 1.8 times too high for five of nine films with much La or Zr, and only 0.4 to 0.6 of the four highest measured constants, those of Nb₂O₅, SrTa₂O₆, LaLuO₃ and a bismuth borate.", "electronic_dielectric_constant": 4.62, "static_dielectric_constant": 21.9, "mean_born_charges_e": {"Hf": 5.1, "O": -2.53, "Ti": 4.76, "Zr": 5.17}}, "notes_on_the_results": {"remarks": ["1 of the 6 melts showed Bragg peaks at first, and ended amorphous only when cooled again, faster."]}, "run_times": ["r²SCAN+rVV10 relaxation, perturbation theory with a field and Allen–Feldman sums in our DFT code, 6 runs (99 to 102 atoms): 622 to 839 s each on 16 vCPUs (AMD EPYC)."]}